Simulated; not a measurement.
{"material": "amorphous SmYO₃ on GaN", "family": "amorphous insulators on GaN and silicon carbide", "design": {"channel": "GaN", "host": "Sm", "guest": "Y", "share": 0.5, "nitrogen": 0}, "what": "one cell of amorphous SmYO₃", "formula": "Sm19Y19O57", "method": "Quenched from the melt with the learned potential PET-MAD, which also gave the vibrations, and relaxed with its cell in r²SCAN (our DFT code). The gap with vibrations is from one snapshot, so its difference from the gap at rest is noisy. A gap is at Γ. It passes over one filled level for every 20 anions, and up to as many empty ones that are spread over fewer than ten atoms. The optical permittivity is from r²SCAN in VASP.", "check_against_measurements": {"summary": "Barriers for holes were compared with 18 photoemission values from three groups, mostly of simple oxides on GaN. A change of insulator within one group's values was 0.63 eV off, against 1.03 eV for predicting no change, but among the metal oxides alone it was hardly better than predicting no change. Barriers for electrons failed the same check (1.6 eV off, no better than no change), and oxynitrides, the interface's own dipole and the other properties are unchecked.", "properties": {"barrier for holes": {"bar": "missed, with an error in a change of 0.63 eV, where 0.5 was allowed and predicting no change gives 1.03", "least_change_taken_as_resolved": "0.65 eV"}}, "failed": {"barrier for electrons": "an error in a change of 1.63 eV, against a bar of 0.50 and 1.60 for predicting no change"}}, "known_limit": "Against 12 measured cases on GaN and SiC, ten of this method's conduction edges were within about 0.8 eV, as often high as low. MgO's was about 3 eV too low, and that of an oxide of Al and Ti 1.5 eV too high. So a change in the barrier for electrons between insulators was no better than predicting none. Where our DFT code holds a lanthanide's 4f shell in the core, it uses pslibrary's PAW files with an added f projector. That projector was set by agreement with VASP, so a repeat in VASP isn't wholly independent.", "caveats": ["The learned potential treated Sm as Y. DFT has Sm with its 4f shell in the core, so the edges leave out any 4f levels.", "By our own rule, a cell is partly crystallised if its cations' strongest Bragg peak is over half a perfect crystal's. Glassy ones have 0.15 to 0.4 of it, and some lie between.", "The hybrid's gaps of these glasses can miss those of real films by about 2 eV either way. Silica's is 9.9 eV against a measured 8.9 (Afanas'ev and Stesmans, 2000), and MgO's barriers on GaN are 2.3 eV for holes and 0.1 for electrons, against a measured 1.2 and 2.8 (Supardan and colleagues, 2019)."], "quench_ps": 13.8, "partly_crystallised": true, "density_g_cm3": 6.149, "optical_permittivity_zz": 3.973, "gap_ev": {"r2scan": 3.798, "hse06": 4.748, "dielectric_dependent_pbe0": 5.494, "dielectric_dependent_pbe0_with_vibrations": 5.235}, "cations": {"Sm": {"anions_around": 6.263, "median_bond_angstrom": 2.34}, "Y": {"anions_around": 6.053, "median_bond_angstrom": 2.289}}, "largest_force_left_ev_angstrom": 0.015, "structure_from_learned_potential": {"lattice_angstrom": [[11.271, 0.0, 0.0], [0.0, 11.271, 0.0], [0.0, 0.0, 11.271]], "sites_fractional": [["Sm", 0.8215, 0.3271, 0.9415], ["O", 0.6812, 0.462, 0.9384], ["Sm", 0.6482, 0.6288, 0.8276], ["Sm", 0.979, 0.7471, 0.4078], ["O", 0.182, 0.8415, 0.3239], ["Sm", 0.9355, 0.795, 0.7122], ["Sm", 0.375, 0.0307, 0.8002], ["O", 0.3974, 0.8866, 0.473], ["O", 0.9372, 0.4132, 0.7885], ["Y", 0.7847, 0.0012, 0.465], ["O", 0.6613, 0.8216, 0.8874], ["O", 0.115, 0.619, 0.4739], ["O", 0.4818, 0.0298, 0.9627], ["Y", 0.5062, 0.0366, 0.3371], ["O", 0.6311, 0.8895, 0.4124], ["Sm", 0.7127, 0.0032, 0.8037], ["O", 0.1092, 0.9743, 0.1044], ["Sm", 0.1186, 0.0398, 0.6285], ["O", 0.6893, 0.1084, 0.3139], ["O", 0.2331, 0.1452, 0.9313], ["O", 0.9487, 0.433, 0.0523], ["Y", 0.8828, 0.2685, 0.6738], ["O", 0.2264, 0.4089, 0.1471], ["Y", 0.3344, 0.5235, 0.0293], ["Sm", 0.7456, 0.5618, 0.5168], ["Y", 0.5377, 0.8505, 0.6067], ["O", 0.328, 0.6642, 0.6574], ["Y", 0.2567, 0.7535, 0.8186], ["O", 0.3725, 0.3684, 0.6472], ["O", 0.5987, 0.6499, 0.629], ["O", 0.8187, 0.1915, 0.5012], ["Y", 0.6167, 0.5311, 0.1105], ["O", 0.842, 0.6618, 0.8361], ["O", 0.3503, 0.6372, 0.4196], ["Sm", 0.0333, 0.5206, 0.6165], ["O", 0.0011, 0.1326, 0.7402], ["O", 0.88, 0.4201, 0.5265], ["O", 0.4599, 0.1559, 0.1751], ["Y", 0.1915, 0.5377, 0.3114], ["Y", 0.2391, 0.7676, 0.5217], ["O", 0.0338, 0.6554, 0.2402], ["O", 0.0323, 0.4071, 0.2944], ["Sm", 0.5314, 0.2217, 0.0074], ["O", 0.7123, 0.2015, 0.0415], ["O", 0.1821, 0.9286, 0.7785], ["Sm", 0.1459, 0.7801, 0.1275], ["O", 0.9614, 0.17, 0.263], ["O", 0.4447, 0.2471, 0.8348], ["Y", 0.5435, 0.2476, 0.6688], ["O", 0.5486, 0.0459, 0.6835], ["O", 0.8937, 0.6652, 0.5785], ["O", 0.2997, 0.8351, 0.9989], ["Sm", 0.8889, 0.5273, 0.2191], ["O", 0.1094, 0.3395, 0.5843], ["O", 0.6115, 0.4039, 0.5467], ["O", 0.2864, 0.6472, 0.1716], ["O", 0.4786, 0.205, 0.4412], ["Sm", 0.2595, 0.3033, 0.7978], ["O", 0.317, 0.4056, 0.3952], ["Y", 0.4282, 0.5309, 0.5596], ["O", 0.0537, 0.8686, 0.5567], ["O", 0.0842, 0.6636, 0.7461], ["O", 0.4683, 0.397, 0.098], ["O", 0.493, 0.6313, 0.9598], ["Y", 0.0905, 0.0201, 0.2998], ["Y", 0.0705, 0.2865, 0.1349], ["O", 0.7258, 0.2166, 0.7737], ["Sm", 0.6688, 0.2898, 0.3941], ["Y", 0.0535, 0.0444, 0.9171], ["O", 0.2113, 0.4788, 0.8872], ["Sm", 0.8146, 0.0912, 0.1564], ["O", 0.7546, 0.9142, 0.1132], ["Sm", 0.2801, 0.2573, 0.5108], ["Sm", 0.9897, 0.2799, 0.4256], ["O", 0.1253, 0.1317, 0.4566], ["O", 0.4346, 0.9238, 0.1923], ["Sm", 0.714, 0.7908, 0.2556], ["O", 0.4301, 0.847, 0.7774], ["O", 0.8946, 0.934, 0.8629], ["O", 0.9027, 0.92, 0.3356], ["O", 0.7117, 0.4267, 0.265], ["O", 0.0341, 0.7305, 0.9838], ["O", 0.2802, 0.1431, 0.6688], ["Y", 0.3095, 0.0388, 0.0897], ["O", 0.7641, 0.9137, 0.6417], ["O", 0.5528, 0.7034, 0.1947], ["O", 0.8068, 0.6555, 0.3588], ["Y", 0.3965, 0.7645, 0.2899], ["Y", 0.8421, 0.7895, 0.9878], ["Sm", 0.5, 0.8311, 0.0058], ["O", 0.7773, 0.651, 0.1122], ["Y", 0.3609, 0.3047, 0.2377], ["O", 0.2192, 0.1642, 0.2216], ["O", 0.9526, 0.1789, 0.0132], ["Y", 0.0159, 0.5547, 0.9032]]}, "structure_after_r2scan": {"lattice_angstrom": [[11.145, -0.031, -0.125], [-0.031, 11.234, 0.053], [-0.125, 0.053, 11.775]], "sites_fractional": [["Sm", 0.8353, 0.3131, 0.9371], ["O", 0.6703, 0.4283, 0.9625], ["Sm", 0.6332, 0.6208, 0.8264], ["Sm", 0.989, 0.7496, 0.4093], ["O", 0.1857, 0.8415, 0.3291], ["Sm", 0.9289, 0.8093, 0.7142], ["Sm", 0.3646, 0.0121, 0.8041], ["O", 0.4083, 0.9052, 0.4503], ["O", 0.9375, 0.417, 0.7906], ["Y", 0.7958, 0.9982, 0.458], ["O", 0.641, 0.8138, 0.8798], ["O", 0.1278, 0.6214, 0.4676], ["O", 0.4992, 0.0271, 0.952], ["Y", 0.5101, 0.0381, 0.3212], ["O", 0.6359, 0.8904, 0.4052], ["Sm", 0.6888, 0.0211, 0.8477], ["O", 0.1204, 0.9809, 0.1066], ["Sm", 0.1019, 0.0532, 0.637], ["O", 0.6977, 0.1086, 0.3129], ["O", 0.2344, 0.1384, 0.9247], ["O", 0.956, 0.4309, 0.0538], ["Y", 0.8818, 0.2798, 0.6729], ["O", 0.2315, 0.4122, 0.1573], ["Y", 0.3273, 0.5241, 0.0364], ["Sm", 0.7488, 0.5688, 0.5248], ["Y", 0.5512, 0.869, 0.5925], ["O", 0.2797, 0.6201, 0.6536], ["Y", 0.243, 0.7436, 0.8022], ["O", 0.3754, 0.3588, 0.6454], ["O", 0.5838, 0.6542, 0.6326], ["O", 0.8338, 0.1818, 0.5081], ["Y", 0.6147, 0.5304, 0.1147], ["O", 0.8293, 0.6583, 0.8402], ["O", 0.3657, 0.6499, 0.43], ["Sm", 0.0662, 0.5314, 0.6227], ["O", 0.9985, 0.1523, 0.7651], ["O", 0.8832, 0.4198, 0.5271], ["O", 0.4662, 0.1612, 0.1632], ["Y", 0.1988, 0.5423, 0.3122], ["Y", 0.2578, 0.7846, 0.524], ["O", 0.0401, 0.6578, 0.2407], ["O", 0.0425, 0.4097, 0.2966], ["Sm", 0.5419, 0.2462, 0.0027], ["O", 0.719, 0.1583, 0.004], ["O", 0.1394, 0.9229, 0.7852], ["Sm", 0.1476, 0.7832, 0.1268], ["O", 0.97, 0.1716, 0.2672], ["O", 0.4424, 0.2591, 0.8388], ["Y", 0.5457, 0.2495, 0.6858], ["O", 0.5438, 0.0451, 0.6963], ["O", 0.9074, 0.6661, 0.582], ["O", 0.3118, 0.8424, 0.96], ["Sm", 0.8923, 0.524, 0.2175], ["O", 0.1126, 0.3234, 0.6021], ["O", 0.6136, 0.3965, 0.558], ["O", 0.2956, 0.6535, 0.1735], ["O", 0.4792, 0.2072, 0.4106], ["Sm", 0.2455, 0.3031, 0.7903], ["O", 0.317, 0.4078, 0.4011], ["Y", 0.4207, 0.5274, 0.5628], ["O", 0.0584, 0.8736, 0.5559], ["O", 0.0696, 0.6676, 0.7627], ["O", 0.4647, 0.4041, 0.1089], ["O", 0.4929, 0.6231, 0.9686], ["Y", 0.1045, 0.0237, 0.2987], ["Y", 0.0754, 0.2886, 0.1456], ["O", 0.7235, 0.2288, 0.7709], ["Sm", 0.6766, 0.2905, 0.4021], ["Y", 0.0498, 0.0419, 0.9206], ["O", 0.2057, 0.4875, 0.8931], ["Sm", 0.8208, 0.0817, 0.1569], ["O", 0.734, 0.9074, 0.1003], ["Sm", 0.2971, 0.2412, 0.5074], ["Sm", 0.9999, 0.2826, 0.4311], ["O", 0.1341, 0.125, 0.4555], ["O", 0.4201, 0.925, 0.1858], ["Sm", 0.7231, 0.7904, 0.2556], ["O", 0.367, 0.8468, 0.686], ["O", 0.879, 0.9392, 0.8748], ["O", 0.9029, 0.9232, 0.3185], ["O", 0.7079, 0.4203, 0.2619], ["O", 0.0203, 0.7286, 0.994], ["O", 0.2802, 0.1339, 0.6732], ["Y", 0.3144, 0.0535, 0.083], ["O", 0.7602, 0.9106, 0.6231], ["O", 0.5514, 0.7045, 0.1984], ["O", 0.8114, 0.6485, 0.3615], ["Y", 0.4013, 0.7703, 0.2966], ["Y", 0.8306, 0.7848, 0.9826], ["Sm", 0.5063, 0.8256, 0.0264], ["O", 0.7742, 0.6503, 0.1106], ["Y", 0.3729, 0.3064, 0.2451], ["O", 0.23, 0.1662, 0.2233], ["O", 0.9617, 0.1765, 0.0287], ["Y", 0.0075, 0.5559, 0.9062]]}, "run_times": ["r²SCAN and HSE06 on the channel's crystal in our DFT code (4 atoms): 11 s on 16 vCPUs (Intel Xeon).", "melt, quench and vibrations of the glass with PET-MAD, 6 runs (95 atoms): 977 to 1,296 s each on 4 vCPUs (AMD EPYC, Intel Xeon).", "r²SCAN relaxation of the glass in our DFT code, 6 runs (95 atoms): 99 to 874 s each on 16 vCPUs (AMD EPYC, Intel Xeon).", "levels of the glass in our DFT code, once with HSE06 and twice with dielectric-dependent PBE0, 6 runs (95 atoms): 330 to 660 s each on 16 vCPUs (Intel Xeon).", "melt and quench of the insulator on the channel with PET-MAD, 10 runs (277 atoms): 821 to 1,346 s each on 16 vCPUs (AMD EPYC).", "r²SCAN relaxation of the stack in our DFT code, 10 runs (367 atoms): 501 to 1,569 s each on 16 vCPUs (AMD EPYC, Intel Xeon)."]}